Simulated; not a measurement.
{"formula": "KUBr6", "space_group": "C2/m", "property": "refractive index and optical absorption", "method": {"name": "r²SCAN+rVV10 by independent particles, moved to HSE06's gap, without excitons, local fields, phonons or spin–orbit coupling", "program": "dft", "known_error": "We have no test on magnets, and in our tests on 54 other crystals with direct gaps over 1.2 eV, it missed the refractive index measured below the gap by 3% on average."}, "notes": ["Spin–orbit coupling, which is left out, splits a partly filled f shell, and may change the gap and this spectrum markedly.", "The onsets share the error of HSE06's gap. We have no test on such magnets, and in our tests on four magnetic dioxides of actinides HSE06 missed the measured gap by 0.3 eV on average.", "The remaining notes are on the crystal's structure and ground state.", "A partly filled 5f shell has several states in r²SCAN, and a calculation can end in one that is up to 0.1 eV per atom above the lowest, with another gap and another ranking of the magnetic orders.", "The ground state's moments on uranium are the spins alone, without the orbital moments that spin–orbit coupling brings. The real moments on uranium, and their order, may be quite different, or they may vanish.", "r²SCAN puts the filled 5f levels of uranium too high and the empty ones too low, so the real gap may be much wider than r²SCAN's, as it was by 1.5 to 2 eV in our tests of three dioxides.", "With spin–orbit coupling a gap in r²SCAN+rVV10 is usually too narrow, so it needn't be nearer the real one than the gap without.", "r²SCAN+rVV10 can choose the wrong magnetic order, or give one to a crystal that really has none."], "values": {"refractive_index_at_long_wavelengths": 1.91, "electronic_permittivity": 3.65, "refractive_index_at_589_nm": 2.0, "refractive_index_at_589_nm_by_polarisation": {"at 33° from c": 1.99, "along b": 2.0, "at 47° from a": 2.02}, "birefringence_at_long_wavelengths": 0.028, "birefringence_at_589_nm": 0.032, "abbe_number": 11, "onset_of_direct_absorption_at_1_per_μm_eV": 3.2, "onset_above_band_gap_eV": 0.43, "onset_of_direct_absorption_at_10_per_μm_eV": 3.39, "direct_absorption_at_589_nm_per_μm": 0, "efficiency_of_an_ideal_solar_cell_0.5_μm_thick_by_direct_absorption_percent": 2.5}, "structure": {"cell": {"a": 7.994, "b": 11.066, "c": 6.749, "beta": 104.19}, "sites": [["K", "2a", 0, 0, 0], ["U", "2d", 0, 0.5, 0.5], ["Br", "4i", 0.2224, 0, 0.6547], ["Br", "8j", 0.1479, 0.3293, 0.7692]], "relaxed_in": "r²SCAN+rVV10", "starting_structure": "a calculated one from the Alexandria database"}, "ground_state": {"method": "r²SCAN+rVV10", "program": "dft", "energy_above_hull_meV_per_atom": 0, "magnetic_order": "antiferromagnetic"}, "notes_on_the_results": {"notes": ["Every transition is moved up by 1.19 eV, which makes the least direct gap 2.78 eV, as in HSE06. That is also its band gap, to within 0.02 eV.", "The transition across r²SCAN+rVV10's least direct gap is forbidden or nearly so: its Kane energy 2|p|²/m is under 0.01 eV. No transition at that point up to 3.0 eV higher has a mean Kane energy of 1 eV.", "Direct absorption that is under 1 per μm, but can still matter in a thick piece, begins at the least direct gap of 2.78 eV.", "Some polarisation reaches 1 per μm at 3.16 eV, and at 3.33 eV all of them do, a spread of 0.17 eV. The first polarisation lies along b and the last at 46° from a, 90° apart.", "Up to 10 eV, the mean ε₂, smoothed by 0.1 eV, has peaks of 3.1 at 3.8 eV, 2.7 at 5.9 eV and 3.4 at 7.2 eV.", "Sunlight (AM1.5G) offers 3.3 mA/cm² above the band gap of 2.77 eV, of which a film 500 nm thick on a mirror, with no reflection at its front, absorbs 1.1. With only the radiative loss of a perfect absorber with that gap, a film's efficiency would be 2.5%.", "In a magnet one shift for all transitions is crude, and those within an ion's own shell, which colour many such crystals, are missing. Local fields would lower the index and the absorption most for light polarised perpendicular to its layers. In our tests on four layered semiconductors, that index less the one within the layers was 0.2 to 0.6 too high, so a large birefringence may be half the real one, and a small one many times too small or of the wrong sign. With uranium, spin–orbit coupling could lower the edge by anything from almost nothing to about 1.2 eV, and no value from this spectrum is corrected for that. If p, d or f levels of uranium form a band edge, spin–orbit coupling mixes them, which can brighten a weak or forbidden transition, though not one that parity forbids, and can shrink the spread between polarisations. r²SCAN+rVV10 misplaces the f levels of uranium, so the transitions from or to them are unreliable."]}, "run_times": {"this_property": ["HSE06 single point with band energies, 2 runs (16 atoms, 12 k-points, bands at 7 k-points, spin-polarised): 6.6 to 11 min each on 16 vCPUs (Intel Xeon).", "PBEsol+U single point, 2 runs (16 atoms, 6 k-points, spin-polarised): 23 to 28 s each on 4 vCPUs (Intel Xeon).", "PBEsol+U search for the lowest filling of the orbitals (16 atoms, 6 k-points, spin-polarised, light settings): 69 s on 4 vCPUs (Intel Xeon).", "r²SCAN+rVV10 single point with independent-particle optics, 2 runs (16 atoms, 72 k-points, spin-polarised): 38 s (1 k-point for the optics, 57 empty bands) and 21 min (122 empty bands, k·p interpolation between the k-points) on 16 vCPUs.", "Together these used 10 vCPU-hours."]}}